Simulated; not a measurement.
{"formula": "ZnCo3O7", "space_group": "R-3", "property": "lattice thermal conductivity", "of": {"temperature_K": 600}, "method": {"name": "the phonons' Boltzmann equation with three-phonon, four-phonon and isotope scattering but none by spins, and wave-like tunnelling between branches, on forces from r²SCAN+U", "program": "The DFT code, phono3py 4.13 and FourPhonon 1.3, with our own scripts for the force constants", "known_error": "In our test of r²SCAN near 300 K on 44 crystals that are bonded in three dimensions, it lay typically 13% above single crystals' measured values and 50% above polycrystals', and one in ten was off by a factor of 2. None of those was a metal or a magnet, or held hydrogen."}, "notes": ["The crystal is taken as perfectly ordered, and any mixing of its elements on one kind of site, as in a solid solution, would usually lower the conductivity, and greatly if their masses differ widely.", "The conductivity is a mean over directions, for the perfect lattice as it is at 0 K, whether or not that survives to this temperature.", "The force constants were fitted to the forces in 64 randomly displaced supercells, with Born charges found by perturbation theory with PBEsol+U, on the crystal as relaxed in that, with a U of 3.32 eV on Co.", "The strongest bonds set the cubic forces' share, which says little of a loosely held atom.", "The carriers' medians are weighted by the heat that each mode carries, and that of the free path needn't be the product of the other two. These medians follow whichever modes still carry the heat, so more scattering can raise them.", "The carriers' speed along a direction is only its part that way, and the figures that name no direction are of the mean.", "Branches are counted from the lowest at each wavevector.", "The phonons' mesh has 225 wavevectors, and a listed mode's share of the heat is that of all its equivalent wavevectors together. The modes nearest Γ also stand for the longer waves that the mesh misses, so their shares, and those of the lowest frequencies, depend on the mesh.", "Tunnelling between branches is in the conductivity, and is left out of the shares of the heat and of the medians.", "An element's sites are numbered in the order in which the structure lists them.", "The heat capacity and the diffusivity too are the vibrations' alone.", "Wavevectors q are in the reciprocal axes of the conventional cell.", "The remaining notes are on the crystal's structure and ground state.", "In our tests on oxides, the gap in r²SCAN with a U missed measured ones by 0.5 eV on average, and was about as often too wide as too narrow.", "r²SCAN+U can choose the wrong magnetic order, or give one to a crystal that really has none."], "caution": "The crystal's structure or ground state is in some doubt; see the notes after the results.", "values": {"conductivity_W_per_m_K": 9.6, "conductivity_by_axis_W_per_m_K": {"a": 13, "b": 13, "c": 3.4}, "isotopically_pure_conductivity_W_per_m_K": 9.7, "conductivity_in_100_nm_grains_W_per_m_K": 6.6, "conductivity_by_axis_within_one_100_nm_grain_W_per_m_K": {"a": 8.9, "b": 8.9, "c": 2.0}, "frequency_below_which_heat_is_carried_in_100_nm_grains_cm-1": {"50%": 81, "90%": 249}, "percent_of_heat_by_the_lowest_three_branches_in_100_nm_grains": 74, "lattice_thermal_diffusivity_mm2_per_s": 2.6, "isochoric_heat_capacity_MJ_per_m3_K": 3.69, "heat_carriers": {"median_free_path_nm": 40, "median_speed_km_per_s": 3.8, "median_lifetime_ps": 10, "percent_of_heat_capacity_that_carries_half_the_heat": 0.86}, "heat_carriers_along_the_best_direction": {"median_speed_km_per_s": 3.3, "median_lifetime_ps": 8.9, "percent_of_heat_capacity_that_carries_half_the_heat": 0.56}, "heat_carriers_along_the_worst_direction": {"median_speed_km_per_s": 3.1, "median_lifetime_ps": 25, "percent_of_heat_capacity_that_carries_half_the_heat": 0.1}, "frequency_below_which_heat_is_carried_cm-1": {"50%": 80, "90%": 208}, "percent_of_heat_by_frequency_cm-1": {"0 to 50": 26, "50 to 100": 54, "100 to 150": 8, "150 to 200": 2, "200 to 250": 4, "250 to 300": 3, "over 300": 4}, "percent_of_heat_by_branch": {"1": 28, "2": 30, "3": 24, "4": 3, "5": 2, "6": 1, "7 to 66": 12}, "modes_that_carry_the_most_heat": [{"branch": 3, "at": "q = (1/5, 0, 0)", "equivalent_wavevectors": 6, "frequency_cm-1": 78, "speed_km_per_s": 6.9, "lifetime_ps": 13, "percent_of_heat": 6.8}, {"branch": 2, "at": "q = (1/5, 0, 0)", "equivalent_wavevectors": 6, "frequency_cm-1": 47, "speed_km_per_s": 4.4, "lifetime_ps": 27, "percent_of_heat": 5.7}, {"branch": 3, "at": "q = (0, 1/5, 1/3)", "equivalent_wavevectors": 6, "frequency_cm-1": 81, "speed_km_per_s": 6.7, "lifetime_ps": 11, "percent_of_heat": 4.4}, {"branch": 3, "at": "q = (1/5, 0, 1/3)", "equivalent_wavevectors": 6, "frequency_cm-1": 81, "speed_km_per_s": 6.7, "lifetime_ps": 11, "percent_of_heat": 4.3}, {"branch": 2, "at": "q = (1/5, 0, 1/3)", "equivalent_wavevectors": 6, "frequency_cm-1": 49, "speed_km_per_s": 4.3, "lifetime_ps": 22, "percent_of_heat": 3.7}, {"branch": 2, "at": "q = (0, 1/5, 1/3)", "equivalent_wavevectors": 6, "frequency_cm-1": 47, "speed_km_per_s": 4.3, "lifetime_ps": 21, "percent_of_heat": 3.5}, {"branch": 1, "at": "q = (1/5, 0, 0)", "equivalent_wavevectors": 6, "frequency_cm-1": 21, "speed_km_per_s": 2.6, "lifetime_ps": 41, "percent_of_heat": 3.2}, {"branch": 1, "at": "q = (1/5, 0, 1/3)", "equivalent_wavevectors": 6, "frequency_cm-1": 38, "speed_km_per_s": 3.3, "lifetime_ps": 28, "percent_of_heat": 2.8}], "heat_capacity_weighted_anharmonic_linewidth_percent_of_frequency": 1.9, "cubic_forces_at_classical_thermal_displacements_percent_of_harmonic": 19, "four_phonon_percent_of_heat_carrying_phonons_scattering": 9, "tunnelling_percent_of_conductivity": 8}, "structure": {"cell": {"a": 7.416, "c": 14.065}, "sites": [["Zn", "6c", 0, 0, 0.1285], ["Co", "18f", 0.0469, 0.242, 0.664], ["O", "6c", 0, 0, 0.2673], ["O", "18f", 0.0493, 0.2398, 0.4009], ["O", "18f", 0.0554, 0.2615, 0.9288]], "relaxed_in": "r²SCAN+U (U = 2.3 eV on Co)", "starting_structure": "a guess, made by putting other elements into another crystal's structure, and relaxing or resizing it with learned potentials"}, "ground_state": {"method": "r²SCAN+U", "program": "dft", "energy_above_hull_meV_per_atom": 168, "magnetic_order": "antiferromagnetic"}, "notes_on_the_results": {"notes": ["The forces are those of the antiferromagnetic state that was calculated, at 0 K. Its spins or orbitals then have less symmetry than the crystal, so the fit averages the force constants over their domains, and misses the harmonic forces by 1.1%. Heat that the spins carry is left out, and so is their scattering of phonons. That scattering would lower the lattice's part, above all where the spins are disordered. In our test at 300 K, MnF₂, MnO and MnTe, and NiO and Fe₂O₃ with a U, came out at 0.7 to 1.4 times their measured conductivities, but Cr₂O₃ at 3.4 times.", "The conductivity would be 10% higher without four-phonon scattering, and 2% lower in the relaxation-time approximation.", "Our own correction for the longest sound waves, which phono3py's mesh samples poorly, gives 15% of the conductivity.", "The grains' walls are taken to scatter every phonon. The conductivity in grains includes 0.74 W/(m K) of tunnelling, which was calculated again with the walls' scattering added to the modes' widths. The values by axis within one grain include tunnelling.", "Tunnelling isn't calculated again for the mean values without four-phonon scattering and with one isotope of each element, but is held at 0.74 W/(m K).", "By the fitted force constants, the lowest optical mode at Γ is 133 cm⁻¹, moving the atoms mostly perpendicular to c, with 76% of its kinetic energy on Zn and 14% on Co; and the lowest mode of the waves that double the cell, at q = (0, 0, 3/2), is 33 cm⁻¹, moving the atoms mostly perpendicular to c, with 49% of its kinetic energy on Co, 31% on O (14% on O2 and 14% on O3) and 20% on Zn. Under 40 cm⁻¹ the fit can be off by tens of cm⁻¹, and can hide a weak instability. A mode can be low because its atoms are heavy, so these shares needn't show which atom is held most loosely.", "A separate calculation of its harmonic spectrum, by frozen waves, found no imaginary mode at its own wavevectors.", "The remaining notes are on the crystal's structure and ground state.", "In its magnetic order, a distortion strains the crystal by up to 0.3% and shifts atoms by up to 0.02 Å, which is averaged out in the structure that is given."]}, "run_times": {"this_property": ["Drawing of randomly displaced supercells: 2 s on 4 vCPUs (AMD EPYC).", "r²SCAN+U single point, 68 runs (spin-polarised): from 36 s (66 atoms, 9 k-points) to 5.7 min (110 atoms, 16 k-points) on 16 vCPUs (AMD EPYC), summing to 2.1 h.", "PBEsol+U single point, 4 runs (22 atoms, spin-polarised): from 21 s (3×3×3 k-mesh, light settings) to 57 s (45 k-points) on 4 vCPUs (AMD EPYC), summing to 2.4 min.", "PBEsol+U single point, 2 runs (22 atoms, spin-polarised): 48 s (175 k-points) and 60 s (6×6×6 k-mesh) on 16 vCPUs (AMD EPYC).", "PBEsol+U search for the lowest filling of the orbitals, 2 runs (22 atoms, 12 k-points, spin-polarised, light settings): 29 s to 2.0 min each on 4 vCPUs (AMD EPYC).", "PBEsol+U relaxation (22 atoms, 80 k-points, spin-polarised, 6 steps): 50 s on 16 vCPUs (AMD EPYC).", "PBEsol+U single point with band energies, 3 runs (22 atoms, 175 k-points, spin-polarised): from 41 s (bands at 15 k-points) to 1.8 min (bands at 315 k-points) on 16 vCPUs (AMD EPYC), summing to 3.5 min.", "PBEsol+U DFPT permittivity and Born charges with their ground state (22 atoms, 5×5×5 k-mesh, further k-points of its own for the field's response, spin-polarised): 11 min on 16 vCPUs (AMD EPYC).", "phono3py and FourPhonon, phonon Boltzmann transport with three-phonon scattering and randomly sampled four-phonon processes, after a fit of force constants to given forces (22 atoms, 225 three-phonon q-points): 5.4 min on 16 vCPUs (AMD EPYC).", "Together these used 40 vCPU-hours."]}}